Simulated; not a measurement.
{"formula": "SrMg6Zn6", "space_group": "Immm", "property": "Bader charges", "method": {"name": "r²SCAN, with Bader's analysis of the density", "program": "our DFT code", "known_error": "In our tests on over 100 crystals, our DFT code's and VASP's mean charges of an element differed by 0.01 e in the median, and by about 0.3 e at most, in perchlorates, where our DFT code's match a calculation with all the electrons."}, "notes": ["Sites are numbered by element in the order of the structure's list, and are given only where an element's atoms differ by 0.05 e or more.", "A Bader charge is not an oxidation state: in a salt it's usually smaller, and in an alloy it also counts how the atoms share the space.", "Our own script averages the atoms' charges, and gives any maximum of the density on a bond between two like atoms of a non-metal or metalloid to those atoms.", "Electrons between the atoms, as in an electride, count as an atom's unless the density has a maximum there."], "caution": "Some of these results are doubtful; see the notes after them.", "values": {"mean_charges_e": {"Sr": 1.2, "Mg": null, "Zn": -1.42}, "charges_of_unlike_sites_e": {"Zn1": -1.23, "Zn2": -1.52}, "mean_basin_volumes_Å3": {"Sr": 20.1, "Mg": 8.6, "Zn": 28.4}, "electrons_outside_the_atoms_per_formula_unit": null}, "structure": {"cell": {"a": 5.388, "b": 9.553, "c": 9.65}, "sites": [["Sr", "2a", 0, 0, 0], ["Mg", "4g", 0, 0.351, 0], ["Mg", "4h", 0, 0.2982, 0.5], ["Mg", "4i", 0, 0, 0.3477], ["Zn", "4j", 0.5, 0, 0.2251], ["Zn", "8k", 0.25, 0.25, 0.25]], "relaxed_in": "r²SCAN", "starting_structure": "a calculated one from the Alexandria database"}, "ground_state": {"method": "r²SCAN", "program": "our DFT code", "energy_above_hull_meV_per_atom": 11, "magnetic_order": "none"}, "notes_on_the_results": {"notes": ["The density has maxima away from the nuclei, whose 0.62 electrons per formula unit belong to no atom.", "Some are so faint that a small change of the density could remove them. Mg has +1.32 e with them and about +1.22 without, so its charge is not settled.", "The basins leave out 2% of the cell, where the density is under 0.001 electrons per bohr³ or belongs to no atom."]}, "run_times": {"this_property": ["Our DFT code, r²SCAN single point with Bader charges (13 atoms, 360 k-points): 18 s on 16 vCPUs (AMD EPYC)."]}}